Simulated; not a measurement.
{"formula": "Cs4RbK3H8", "space_group": "R-3m", "property": "relaxed structure and formation energy", "method": {"name": "r²SCAN+rVV10", "program": "dft"}, "notes": ["A learned potential took the relaxation's first steps, and DFT finished it. No distortion of lower symmetry was looked for, except any that an order of spins or orbitals brings, so the crystal may be unstable against one.", "The hull is built from a list of measured and predicted phases of these elements, in the same method. Most of those were relaxed by a learned potential and then loosely by DFT, which in a few left the potential's cell as it was.", "The formation energy leaves out zero-point energy, which matters with so much hydrogen.", "A label such as Cs1 counts that element's sites, in the structure's order.", "The formation energy is relative to bcc Cs, bcc Rb, bcc K and H₂ molecules.", "Our list of phases has no other structure of this formula, so none was compared.", "The gap in r²SCAN+rVV10 is typically 20 to 30% too narrow, by our tests."], "caution": "Some of these results are doubtful; see the notes after them.", "values": {"formation_energy_eV_per_atom": -0.283, "energy_above_hull_meV_per_atom": 18, "cohesive_energy_eV_per_atom": 1.87, "band_gap_eV": 2.73, "density_g_per_cm3": 2.86, "volume_Å3_per_atom": 26.93, "magnetic_order": "none", "dimensions_of_bonding": 3, "is_polar": false, "nearest_neighbours_Å": {"K–H": 2.88, "Rb–H": 2.94, "Cs–H": 3.07}, "neighbours": {"Cs1": "6 H at 3.07 Å [CsH₆ octahedron, angles 85 to 95°]", "Cs2": "6 H (2 at 3.11 and 4 at 3.12 Å) [CsH₆ octahedron, angles 85 to 95°]", "Rb": "6 H at 2.94 Å [RbH₆ octahedron, angles 87 to 93°]", "K": "6 H (4 at 2.88 and 2 at 2.89 Å) [KH₆ octahedron, angles 87 to 93°]", "H1": "3 K at 2.89 Å and 3 Cs at 3.11 Å", "H2": "2 K at 2.88 Å, 1 Rb at 2.94 Å and 3 Cs (1 at 3.07 and 2 at 3.12 Å)"}, "lowest_mixture_of_other_formulas": [{"formula": "CsH", "space_group": "Pm-3m", "share_of_atoms": 0.5, "formation_energy_eV_per_atom": -0.3, "structure_is_from": "the Materials Project"}, {"formula": "KH", "space_group": "Fm-3m", "share_of_atoms": 0.375, "formation_energy_eV_per_atom": -0.309, "structure_is_from": "the Materials Project"}, {"formula": "RbH", "space_group": "Fm-3m", "share_of_atoms": 0.125, "formation_energy_eV_per_atom": -0.279, "structure_is_from": "the Materials Project"}], "energy_above_that_mixture_meV_per_atom": 18}, "structure": {"cell": {"a": 8.406, "c": 21.124}, "sites": [["Cs", "3a", 0, 0, 0], ["Cs", "9e", 0.5, 0, 0], ["Rb", "3b", 0, 0, 0.5], ["K", "9d", 0.5, 0, 0.5], ["H", "6c", 0, 0, 0.241], ["H", "18h", 0.1639, 0.8361, 0.0914]], "relaxed_in": "r²SCAN+rVV10", "before_relaxation": {"source": "a calculated one from the Alexandria database", "space_group": "R-3m", "cell": {"a": 8.531, "c": 21.117}, "sites": [["Cs", "3a", 0, 0, 0], ["Cs", "9e", 0.5, 0, 0], ["Rb", "3b", 0, 0, 0.5], ["K", "9d", 0.5, 0, 0.5], ["H", "6c", 0, 0, 0.2415], ["H", "18h", 0.164, 0.836, 0.0908]]}}, "notes_on_the_results": {"notes": ["The CsH in the mixture lies 7 meV per atom below a measured form, which is in space group Fm-3m (COD 9008622).", "No moments survive from a start with parallel spins.", "Whether the band gap is direct is left open, since the calculated cell is nearly 4 copies of a smaller one, whose bands it folds together."], "on_the_method": {"known_error": "On compounds with a large volume per atom in our tests, it missed measured formation enthalpies by 0.06 eV per atom and volumes by 1.7% on average. Its competing phases and elements may have used any of our builds. Put on one zero, their energies agreed within 0.13 meV per atom in nine of ten, but about one magnetic run in fifty ended in another state."}}, "run_times": {"relaxation_and_ground_state": ["The learned potential PET-MAD, first guess at the structure, which DFT may not use (16 atoms): 12 s on 4 vCPUs (AMD EPYC).", "r²SCAN+rVV10 single point, 2 runs (16 atoms): 7 s (3×3×3 k-mesh, spin-polarised) and 7 s (98 k-points) on 4 vCPUs (AMD EPYC).", "r²SCAN+rVV10 relaxation (16 atoms, 3×3×3 k-mesh, 4 steps): 8 s on 16 vCPUs (Intel Xeon).", "r²SCAN+rVV10 single point with band energies (16 atoms, 3×3×3 k-mesh, bands at 35 k-points): 8 s on 16 vCPUs (Intel Xeon).", "r²SCAN+rVV10 single point with band energies (16 atoms, 3×3×3 k-mesh, bands at 3 k-points): 5 s on 4 vCPUs (AMD EPYC).", "Together these used 6.3 vCPU-minutes."]}}